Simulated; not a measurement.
{"formula": "Ta8Co", "space_group": "I4/mmm", "property": "magnetic ground state among collinear orders", "method": {"name": "r²SCAN", "program": "dft", "known_error": "On metals of V to Ni other than oxides and halides in our tests, it told rightly whether a magnet has a net moment or is an antiferromagnet in 82 of 96, made strong magnets' net moments 14% too large on average, and gave moments to 13 of 22 that have no magnetic order. Its competing phases and elements may have used one too. Put on one zero, their energies agreed within 0.13 meV per atom in nine of ten, but about one magnetic run in fifty ended in another state."}, "notes": ["The moments are spins alone, and a site's is that within a sphere whose radius is about 0.4 of its atom's shortest bond.", "A label such as Ta1 counts that element's sites, in the structure's order.", "The values with spin–orbit coupling rest on a further run, with no atom moved and the spins started along c. All the others leave it out.", "The polarisation is averaged over about 0.1 eV.", "Moments that are too large can reverse the polarisation's sign, as they do in iron.", "r²SCAN puts the magnetic metals Cr, Fe and Co too low in energy beside many of their compounds, so one that has been made can seem unstable, most of all where that element is among its competing phases.", "In our tests r²SCAN made most magnetic metals' net moments too large, a few by over half. A weak moment can be several times too large, and even a large one may not be real."], "caution": "Some of these results are doubtful; see the notes after them.", "structure": {"cell": {"a": 9.652, "c": 3.332}, "sites": [["Ta", "8h", 0.338, 0.338, 0], ["Ta", "8i", 0.3314, 0, 0], ["Co", "2a", 0, 0, 0]], "relaxed_in": "r²SCAN", "starting_structure": "a calculated one from the Alexandria database"}, "values": {"magnetic_order": "ferrimagnetic", "kind_of_order_is_decided_in_this_method": false, "net_moment_μB_per_formula_unit": 0.34, "magnetisation_T": 0.026, "site_moments_μB": {"Ta1": -0.08, "Ta2": -0.06, "Co": 1.4}, "spin_polarisation_at_fermi_level_percent": 8, "with_spin_orbit": {"sizes_of_spin_moments_μB": {"Co": 1.41}, "net_spin_moment_μB_per_formula_unit": 0.56}, "without_it_on_the_same_k_points": {"sizes_of_spin_moments_μB": {"Co": 1.42}, "net_spin_moment_μB_per_formula_unit": 0.57}, "list_of_orders": [{"order": "parallel spins on Co", "energy_meV_per_magnetic_atom": 0}, {"order": "spins opposed in none of the Co–Co pairs at 3.33 Å and half at 7.03 Å", "energy_meV_per_magnetic_atom": 1.7}, {"order": "spins opposed in half of the Co–Co pairs at 3.33 Å and 1/4 at 7.03 Å", "energy_meV_per_magnetic_atom": 6.7}, {"order": "spins opposed in half of the Co–Co pairs at 3.33 Å and 3/4 at 7.03 Å", "energy_meV_per_magnetic_atom": 8.2}, {"order": "spins opposed in all of the Co–Co pairs at 3.33 Å and half at 7.03 Å", "energy_meV_per_magnetic_atom": 78}]}, "ground_state": {"method": "r²SCAN", "program": "dft", "energy_above_hull_meV_per_atom": 53}, "notes_on_the_results": {"notes": ["By their coarse meshes of k-points, the list's energies can be several meV off.", "The magnetic order is undecided, since the lowest states are too close to rank with confidence. One of them has opposed spins and no net moment, and the values are for another. The sites' moments are largely cancelled by an opposed spin that is spread over the other atoms and between them.", "This is the lowest state found from eight collinear starts. The list's distances and energies, per Co, are from rougher runs with fewer k-points, on the structure relaxed from parallel spins. With the two compared states relaxed and with the full k-points, the best other state whose large spins aren't parallel lies 0.8 meV per Co higher. The list leaves out further states, from +11.1 up.", "By our own fit to the orders' energies, the couplings compete. So a non-collinear order, which this search leaves out, is likely to be lower."]}}